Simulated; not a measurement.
{"formula": "MgZr2TiC", "space_group": "P4/mmm", "property": "orbital make-up of the electronic states", "method": {"name": "r²SCAN, with Löwdin's projections of the states", "program": "our DFT code", "known_error": "In our tests on 61 crystals, our DFT code and VASP agreed within 0.05 eV on a centre and 1 point on a share nine times in ten, but another choice of orbitals often changes a share by 10 to 60% of itself, and typically moves a centre by 0.1 eV, or by 0.3 for an early metal's d and 0.7 for a metal's p."}, "notes": ["Our DFT code projects the states on free atoms' orbitals, made orthogonal by Löwdin's method, and our own script averages over energy, so counts and shares are approximate.", "A shell's centre is the mean energy of the middle 80% of its filled states, over all its element's atoms, and its marks are the means around their 10% and 90% points. Its count includes its share of the bonds, so a formally empty shell has one too.", "Energies are from the Fermi level, and states are counted down to −17 eV. A shell may have gaps between its marks, so its centre is a mean and needn't be a level. Weight in a distant band can pull a mark far out, and the centre too.", "Densities of states are of both spins, and are converged to about 5%, except beside narrow peaks and in dips. Those at the Fermi level are averaged over about 0.1 eV, so beside a steep edge they take in its tail.", "The rest of the states lies in shells that aren't named, such as most elements' outer s, or in no orbital, as between the atoms. Most metals' empty p shells aren't projected on, so their neighbours' counts and shares take in part of that weight."], "caution": "The crystal's structure or ground state is in some doubt; see the notes after the results.", "values": {"filled_shells": {"Zr 4d": {"electrons_per_atom": 3.2, "centre_eV": -1.82, "lower_mark_eV": -5.1, "upper_mark_eV": -0.5}, "Ti 3d": {"electrons_per_atom": 2.8, "centre_eV": -1.57, "lower_mark_eV": -4.5, "upper_mark_eV": -0.3}, "C 2p": {"electrons_per_atom": 3.4, "centre_eV": -3.32, "lower_mark_eV": -4.7, "upper_mark_eV": -1.8}}, "states_at_the_fermi_level_per_eV_per_atom": 0.29, "mean_states_per_eV_per_atom_in_ranges_from_the_fermi_level": {"−1.5 to 0 eV": 0.84, "−0.3 to 0 eV": 0.38, "0 to 0.3 eV": 0.65, "0 to 1.5 eV": 0.8}, "shares_at_the_fermi_level_percent": {"Ti 3d": 46, "Zr 4d": 44, "C 2p": 2, "the rest": 8}, "states_at_the_fermi_level_per_eV_per_atom_of_its_element": {"Zr 4d": 0.32, "Ti 3d": 0.67, "C 2p": 0.035}}, "structure": {"cell": {"a": 4.593, "c": 4.27}, "sites": [["Mg", "1a", 0, 0, 0], ["Zr", "2e", 0, 0.5, 0.5], ["Ti", "1c", 0.5, 0.5, 0], ["C", "1d", 0.5, 0.5, 0.5]], "relaxed_in": "r²SCAN", "starting_structure": "a calculated one from the Alexandria database"}, "ground_state": {"method": "r²SCAN", "program": "our DFT code", "energy_above_hull_meV_per_atom": 68, "magnetic_order": "antiferromagnetic"}, "notes_on_the_results": {"notes": ["Within 1.5 eV of the Fermi level the density of states, per eV and atom and averaged over about 0.1 eV, is highest (1.21) at −1.00 eV. It stays above half of that from −1.68 to −0.23 eV, which reaches beyond those 1.5 eV. Within 1.5 eV of the Fermi level it is lowest (0.24) at −0.05 eV.", "The remaining notes are on the crystal's structure and ground state.", "Only some starts reach its moments, and DFT often gives such a metal moments that the real one lacks, so this one's may not be real."]}, "run_times": {"this_property": ["Our DFT code, r²SCAN single point with density of states (10 atoms, 8×8×8 k-mesh, 14×14×14 k-mesh for the density of states, spin-polarised): 28 s on 16 vCPUs (AMD EPYC)."]}}